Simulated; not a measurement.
{"formula": "HfNiGa", "space_group": "P-62c", "property": "optical response and colour of a metal", "method": {"name": "r²SCAN", "program": "dft", "known_error": "In our tests on 21 metals, its reflectance near 633 nm missed the measured one by 4 percentage points in the median, but by 19 to 28 in copper, TiN and AuAl₂, and in an earlier test by 38 in VN."}, "notes": ["The spectrum is that of independent particles, without local fields or spin–orbit coupling. The free electrons' damping isn't calculated, but taken as 0.1 eV. The transitions between bands are smeared by 0.1 eV, and their lifetimes, which would smooth peaks and dips, are left out.", "A reflectance is a flat surface's at normal incidence, and the colour is that of its mirror reflection in daylight. They and ε are means over polarisations. The film is free-standing and has that mean ε, and the sunlight is AM1.5G. The sphere is far smaller than the wavelength, and a value for a range is a mean over photon energy.", "The lowest plasmon is taken as the first energy at which ε₁ rises through zero with an ε₂ under 2, or under 5 if that zero is sharp. The strongest peak of energy loss can lie far higher. Over 8 eV ε₁ often grazes zero, so the plasmon can be many eV wide, and another zero could have counted. Its energy hasn't been tested against measurement."], "caution": "Some of these results are doubtful; see the notes after them.", "structure": {"cell": {"a": 6.826, "c": 6.762}, "sites": [["Hf", "6h", 0.0099, 0.4073, 0.25], ["Ni", "2b", 0, 0, 0.25], ["Ni", "4f", "1/3", "2/3", 0.5201], ["Ga", "6g", 0.7392, 0, 0]], "relaxed_in": "r²SCAN", "starting_structure": "a guess, made by putting other elements into another crystal's structure, and relaxing or resizing it with learned potentials"}, "values": {"unscreened_plasma_energy_of_free_electrons_eV": 2.21, "least_unscreened_plasma_energy_over_polarisations_eV": 0.91, "polarisation_of_plasmon_and_onset": "along c", "lowest_plasmon_eV": 16.99, "interband_onset_eV": null, "reflectance_percent": {"450 nm": 53, "550 nm": 56, "633 nm": 53, "650 nm": 53}, "permittivity_at_633_nm": {"ε1": 12, "ε2": 26}, "interband_ε2": {"0.5 eV": 23, "0.75 eV": 21, "1 eV": 28, "1.25 eV": 23, "1.5 eV": 30, "2 eV": 26, "3 eV": 18, "5 eV": 10}, "colour_CIELAB": {"L*": 79, "a*": -1, "b*": 1, "C*": 2}, "sunlight_absorbed_by_an_opaque_piece_percent": 45, "daylight_through_a_10_nm_film_percent": 16, "width_of_hyperbolic_range_eV": 0.24, "absorption_of_a_small_sphere_in_water_um2_per_um3": {"400 to 700 nm": 11, "700 to 1350 nm": 3.5}, "mean_interband_ε2_from_800_to_2500_nm": 25}, "ground_state": {"method": "r²SCAN", "program": "dft", "energy_above_hull_meV_per_atom": 0, "magnetic_order": "none"}, "notes_on_the_results": {"notes": ["The free electrons' plasma energy is 2.21 eV (0.9 across c and 3.6 along c). The plasmon is given for light polarised along c, where the crystal conducts best. That polarisation's ε₁ first rises through zero at 0.89 eV, but with an ε₂ of 16 that is too damped to count as a plasmon. The lowest zero that is sharp, or has little loss, is the plasmon at 16.99 eV.", "Up to 8 eV, the mean ε₂ of the transitions between bands has a local peak of 30 at 1.5 eV. For light polarised along c, the ε₂ of the transitions between bands is already over 1 at 0.3 eV, the lowest energy that is looked at, so no onset is given. A clear window, in which it stays under 1 just above the plasmon, is looked for only where the plasmon lies under 5 eV.", "At 633 nm, depending on the polarisation, it reflects 55% across c and 50% along c, a contrast of 5 points.", "The absorption of a small sphere of it in water has no strong, clear peak between 0.5 and 5 eV, but rises to 52 μm² per μm³ by 5 eV. The sphere's plasmon needs ε₁ near −3.5 and a small ε₂.", "From 0.51 eV to 0.75 eV the crystal is hyperbolic: ε₁ is negative for one polarisation and positive for another, and in both larger in size than ε₂. The loss matters least at 0.64 eV, where ε is 46 + 15i across c and −37 + 31i along c. Its lower end is set by the negative ε₁, and just beyond it ε is −63 + 63i along c. Its upper end is set by the negative ε₁, and just beyond it ε is −17 + 17i along c.", "Its free electrons move almost only along one direction. Such a metal often opens a gap by a Peierls distortion, which needs a larger cell or less symmetry than the relaxation allows."]}, "run_times": {"this_property": ["r²SCAN single point with independent-particle optics (18 atoms, 7×7×7 k-mesh, 315 bands, k·p interpolation between the k-points): 13 min on 4 vCPUs (Intel Xeon)."]}}